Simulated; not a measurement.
{"formula": "MgMnMo2N4", "space_group": "P2/c", "property": "relaxed structure and formation energy", "method": {"name": "r²SCAN", "program": "dft", "known_error": "On compounds other than oxides and halides in our tests, it missed measured formation enthalpies by 0.06 eV per atom and volumes by 1.6% on average. Its competing phases and elements may have used any of our builds. Put on one zero, their energies agreed within 0.13 meV per atom in nine of ten, but about one magnetic run in fifty ended in another state."}, "notes": ["A learned potential took the relaxation's first steps, and DFT finished it. No distortion of lower symmetry was looked for, except any that an order of spins or orbitals brings, so the crystal may be unstable against one.", "The hull is built from a list of measured and predicted phases of these elements, in the same method. Most of those were relaxed by a learned potential and then loosely by DFT, which in a few left the potential's cell as it was.", "In our tests the cohesive energies of 22 transition metals missed by 0.4 eV per atom on average, and a compound carries its elements' errors in proportion.", "A label such as N1 counts that element's sites, in the structure's order.", "Our list of phases has no other structure of this formula, so none was compared.", "Its gap is called direct or indirect in the zone of the magnetic cell, which is twice as large as the crystal's primitive cell and folds its bands.", "r²SCAN can choose the wrong magnetic order, or give one to a crystal that really has none."], "caution": "Some of these results are doubtful; see the notes after them.", "structure": {"cell": {"a": 10.93, "b": 2.896, "c": 5.026, "beta": 90.03}, "sites": [["Mg", "2e", 0, 0.2499, 0.25], ["Mn", "2f", 0.5, 0.2094, 0.25], ["Mo", "4g", 0.248, 0.2503, 0.2504], ["N", "4g", 0.1283, 0.25, 0.5834], ["N", "4g", 0.3668, 0.2522, 0.5836]], "relaxed_in": "r²SCAN", "before_relaxation": {"source": "a calculated one from the Open Quantum Materials Database", "space_group": "P-3m1", "cell": {"a": 2.88, "c": 10.756}, "sites": [["Mg", "1a", 0, 0, 0], ["Mn", "1b", 0, 0, 0.5], ["Mo", "2c", 0, 0, 0.2526], ["N", "2d", "1/3", "2/3", 0.1292], ["N", "2d", "1/3", "2/3", 0.3772]]}}, "values": {"formation_energy_eV_per_atom": -0.805, "energy_above_hull_meV_per_atom": 51, "cohesive_energy_eV_per_atom": 5.22, "band_gap_eV": 0.88, "gap_is_direct": false, "least_direct_gap_eV": 0.95, "density_g_per_cm3": 6.83, "volume_Å3_per_atom": 9.94, "magnetic_order": "antiferromagnetic", "kind_of_order_is_decided_in_this_method": true, "net_moment_μB_per_formula_unit": 0.0, "dimensions_of_bonding": 3, "is_polar": false, "nearest_neighbours_Å": {"Mo–N": 2.11, "Mn–N": 2.15, "Mg–N": 2.18}, "neighbours": {"Mg": "6 N at 2.18 Å [MgN₆ octahedron, angles 83 to 97°]", "Mn": "6 N (2 at 2.15, 2 at 2.22 and 2 at 2.29 Å), 2 Mo at 2.76 Å and 6 Mn (2 at 2.79, 2 at 2.90 and 2 at 3.02 Å) [MnN₆ octahedron, angles 80 to 103°]", "Mo": "6 N (1 at 2.11, 3 at 2.12 and 2 at 2.13 Å), 1 Mg at 2.71 Å, 1 Mn at 2.76 Å and 6 Mo at 2.90 Å [MoN₆ trigonal prism]", "N1": "3 Mo (1 at 2.12 and 2 at 2.13 Å) and 3 Mg at 2.18 Å", "N2": "3 Mo (1 at 2.11 and 2 at 2.12 Å) and 3 Mn (1 at 2.15, 1 at 2.22 and 1 at 2.29 Å)"}, "shortest_distances_of_other_pairs_Å": {"Mg–Mg": 2.9}, "lowest_mixture_of_other_formulas": [{"formula": "MgMoN2", "space_group": "P6_3/mmc", "share_of_atoms": 0.5, "formation_energy_eV_per_atom": -1.066, "structure_is_from": "the Materials Project"}, {"formula": "MnMoN2", "space_group": "P6_3/mmc", "share_of_atoms": 0.5, "formation_energy_eV_per_atom": -0.646, "structure_is_from": "our own calculations"}], "energy_above_that_mixture_meV_per_atom": 51}, "notes_on_the_results": {"notes": ["The crystal's relaxation began in space group P-3m1 with 8 atoms in the primitive cell, and didn't keep that symmetry.", "Through its 6 N, Mg shares faces with 2 Mo, edges with 6 Mg, and corners with 12 Mo. Through its 6 N, Mn shares faces with 2 Mo, edges with 6 Mn, and corners with 12 Mo. Through its 6 N, Mo shares faces with 1 Mg and 1 Mn, edges with 6 Mo, and corners with 6 Mg and 6 Mn.", "The formation energy is relative to hcp Mg, antiferromagnetic δ-Mn (lower in r²SCAN than its usual form), bcc Mo and N₂ molecules.", "A non-collinear magnetic order, of which none was calculated, is likely to be lower.", "Without a U, the gap in r²SCAN of a compound with moments on an open d shell can be several times too narrow."]}, "run_times": {"relaxation_and_ground_state": ["The learned potential PET-OMat, first guess at the structure, which DFT may not use (8 atoms): 9 s on 4 vCPUs (AMD EPYC).", "r²SCAN single point, 3 runs (8 atoms, spin-polarised): from 7 s (144 k-points) to 15 s (784 k-points) on 4 vCPUs (AMD EPYC), summing to 32 s.", "r²SCAN single point, 11 runs (spin-polarised): from 8 s (8 atoms, 1,445 k-points) to 35 s (32 atoms, 144 k-points, light settings) on 16 vCPUs, summing to 3.2 min.", "r²SCAN relaxation, 3 runs (spin-polarised): from 11 s (8 atoms, 676 k-points, 9 steps) to 27 s (32 atoms, 60 k-points, 6 steps) on 16 vCPUs (AMD EPYC), summing to 50 s.", "r²SCAN single point with band energies, 2 runs (32 atoms, 192 k-points, spin-polarised): 35 s (bands at 33 k-points) and 74 s (bands at 129 k-points) on 16 vCPUs.", "Together these used 96 vCPU-minutes."]}}